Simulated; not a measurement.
{"formula": "MgZnSi2P4", "space_group": "I-4", "property": "band gap under pressure", "method": {"name": "r²SCAN, from cells of slightly less and more volume with the shape and atoms relaxed, at 0 K", "program": "dft", "known_error": "In our tests of r²SCAN on nine mostly stiff crystals without moments, the gap's dE/d ln V was on average 1.0 eV from the measured one and its dE/dP 7 meV per GPa, though a soft crystal's error per GPa can be many times that."}, "notes": ["The remaining notes are on the crystal's structure and ground state.", "The gap in r²SCAN is typically 20 to 30% too narrow, by our tests."], "values": {"gap_slope_with_pressure_meV_per_GPa": -28.2, "gap_slope_with_log_volume_eV": 2.42, "least_direct_gap_slope_with_log_volume_eV": 2.42, "hydrostatic_bulk_modulus_GPa": 85.9}, "structure": {"cell": {"a": 5.525, "c": 10.435}, "sites": [["Mg", "2a", 0, 0, 0], ["Zn", "2c", 0, 0.5, 0.25], ["Si", "2b", 0, 0, 0.5], ["Si", "2d", 0, 0.5, 0.75], ["P", "8g", 0.2201, 0.2413, 0.6289]], "relaxed_in": "r²SCAN", "starting_structure": "a calculated one from the Open Quantum Materials Database"}, "ground_state": {"method": "r²SCAN", "program": "dft", "energy_above_hull_meV_per_atom": 16, "band_gap_eV": 1.6, "magnetic_order": "none"}, "notes_on_the_results": {"notes": ["With 2% less and more volume (steps of 0.02 in ln V), and the shape and atoms relaxed, the pressure changes by +1.79 and −1.64 GPa, which is a bulk modulus of 85.9 GPa. Each 1% of volume changes a by 0.33% and c by 0.34%.", "The r²SCAN gap changes by −49 meV when squeezed and by +48 meV when stretched, so dE/d ln V is 2.42 eV and dE/dP is −28.2 meV per GPa.", "The gap stays direct, so the least direct gap has nearly the same slope."]}, "run_times": {"this_property": ["r²SCAN relaxation in a fixed cell, 5 runs (8 atoms, 245 k-points): from 5 s (1 step) to 9 s (3 steps) on 16 vCPUs (AMD EPYC), summing to 36 s.", "r²SCAN single point with band energies, 3 runs (8 atoms, bands at 24 k-points): from 5 s to 7 s (both of those: 4×4×4 k-mesh) on 4 vCPUs (AMD EPYC), summing to 18 s.", "Together these used 11 vCPU-minutes."]}}